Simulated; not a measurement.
{"formula": "Ca2TaWO6", "space_group": "P2_1/c", "property": "band gap and magnetic moments under pressure", "method": {"name": "r²SCAN+U (U = 3 eV on W), from cells of slightly less and more volume with the shape and atoms relaxed, at 0 K", "program": "dft", "known_error": "In our tests of r²SCAN on nine mostly stiff crystals without moments, the gap's dE/d ln V was on average 1.0 eV from the measured one and its dE/dP 7 meV per GPa, though a soft crystal's error per GPa can be many times that, and those tests say nothing of a magnet's slopes."}, "notes": ["The slopes leave out spin–orbit coupling, which can change them.", "The remaining notes are on the crystal's structure and ground state.", "A non-collinear magnetic order, of which none was calculated, may be lower.", "The gap in r²SCAN+U may be too narrow, but a U on Mo or W can also open a gap in a crystal that is really a metal.", "The magnetic orders were compared without spin–orbit coupling, which is strong on W, and can change which is lowest.", "r²SCAN+U can choose the wrong magnetic order, or give one to a crystal that really has none."], "caution": "The crystal's structure or ground state is in some doubt; see the notes after the results.", "structure": {"cell": {"a": 5.483, "b": 5.69, "c": 9.558, "beta": 124.64}, "sites": [["Ca", "4e", 0.266, 0.0522, 0.7528], ["Ta", "2a", 0, 0, 0], ["W", "2d", 0.5, 0, 0.5], ["O", "4e", 0.1418, 0.0389, 0.2418], ["O", "4e", 0.2481, 0.7132, 0.0568], ["O", "4e", 0.3393, 0.1934, 0.0464]], "relaxed_in": "r²SCAN+U (U = 3 eV on W)", "starting_structure": "a calculated one from the Alexandria database"}, "values": {"gap_slope_with_pressure_meV_per_GPa": -13.6, "gap_slope_with_log_volume_eV": 2.41, "least_direct_gap_slope_with_log_volume_eV": 2.25, "log_moment_slope_with_log_volume": 0.19, "hydrostatic_bulk_modulus_GPa": 177}, "ground_state": {"method": "r²SCAN+U", "program": "dft", "energy_above_hull_meV_per_atom": 65, "band_gap_eV": 2.36, "band_gap_with_spin_orbit_eV": 2.19, "magnetic_order": "antiferromagnetic"}, "notes_on_the_results": {"notes": ["With 2% less and more volume (steps of 0.02 in ln V), and the shape and atoms relaxed, in the same magnetic order, the pressure changes by +3.68 and −3.39 GPa, which is a bulk modulus of 177 GPa. Each 1% of volume changes a by 0.37%, b by 0.27% and c by 0.39%, and the angles too.", "The r²SCAN+U gap changes by −49 meV when squeezed and by +48 meV when stretched, so dE/d ln V is 2.41 eV and dE/dP is −13.6 meV per GPa.", "The least direct gap changes by −44 meV when squeezed and by +46 meV when stretched, so its dE/d ln V is 2.25 eV and its dE/dP is −12.7 meV per GPa.", "The integral of the spin density's size, which is 0.30 μB per atom, changes by −0.38% when squeezed and by +0.38% when stretched, so d ln m/d ln V is 0.19.", "The remaining notes are on the crystal's structure and ground state.", "The lowest calculated mixture of competing phases rests on the fitted energy of W, with which that metal's compounds are usually off by 0.1 eV for each of its atoms, and seldom by over 0.3. Alloys and other metal-rich compounds of W are left out in r²SCAN+U, and one of them might lower the mixture.", "In rougher runs, whose k-points may differ, another magnetic order lies only 1.1 meV per W above the one that is given, and has a gap in r²SCAN+U that is about 0.3 eV narrower.", "The ground state's band edges weren't searched for again with spin–orbit coupling, so its gap with that may be too wide."]}, "run_times": {"this_property": ["r²SCAN+U relaxation in a fixed cell, 7 runs (40 atoms, 90 k-points, spin-polarised): from 75 s (2 steps) to 2.8 min (4 steps) on 16 vCPUs (AMD EPYC), summing to 13 min.", "r²SCAN+U single point with band energies, 3 runs (40 atoms, 90 k-points, spin-polarised): from 73 s (bands at 40 k-points) to 2.6 min (bands at 69 k-points) on 16 vCPUs (AMD EPYC), summing to 5.5 min.", "Together these used 5.0 vCPU-hours."]}}